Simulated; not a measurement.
{"formula": "LaMgCu4Al2", "space_group": "R-3m", "property": "Bader charges", "method": {"name": "r²SCAN, with Bader's analysis of the density", "program": "our DFT code", "known_error": "In our tests on over 100 crystals, our DFT code's and VASP's mean charges of an element differed by 0.01 e in the median, and by about 0.3 e at most, in perchlorates, where our DFT code's match a calculation with all the electrons."}, "notes": ["Sites are numbered by element in the order of the structure's list, and are given only where an element's atoms differ by 0.05 e or more.", "A Bader charge is not an oxidation state: in a salt it's usually smaller, and in an alloy it also counts how the atoms share the space.", "Our own script averages the atoms' charges, and gives any maximum of the density on a bond between two like atoms of a non-metal or metalloid to those atoms.", "Electrons between the atoms, as in an electride, count as an atom's unless the density has a maximum there."], "structure": {"cell": {"a": 4.199, "c": 27.075}, "sites": [["La", "3a", 0, 0, 0], ["Mg", "3b", 0, 0, 0.5], ["Cu", "6c", 0, 0, 0.1177], ["Cu", "6c", 0, 0, 0.4073], ["Al", "6c", 0, 0, 0.2379]], "relaxed_in": "r²SCAN", "starting_structure": "a calculated one from the Alexandria database"}, "values": {"mean_charges_e": {"La": 1.44, "Mg": 1.58, "Cu": -1.33, "Al": 1.16}, "charges_of_unlike_sites_e": {"Cu1": -1.24, "Cu2": -1.43}, "mean_basin_volumes_Å3": {"La": 23.8, "Mg": 5.8, "Cu": 21.2, "Al": 11.8}}, "ground_state": {"method": "r²SCAN", "program": "our DFT code", "energy_above_hull_meV_per_atom": 96, "magnetic_order": "none"}, "run_times": {"this_property": ["Our DFT code, r²SCAN single point with Bader charges (8 atoms, 722 k-points): 34 s on 4 vCPUs (Intel Xeon)."]}}